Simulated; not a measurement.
{"formula": "C12H13ClN2O3", "space_group": "P2_1", "property": "relaxed structure and formation energy", "method": {"name": "r²SCAN+rVV10", "program": "dft", "known_error": "On molecular and organic crystals with hydrogen in our tests, none with a Hubbard U, it put 14 formation energies 0.1 eV per atom below their measured enthalpies, and made volumes 5% too small, on average. Its competing phases and elements may have used any of our builds. Put on one zero, their energies agreed within 0.13 meV per atom in nine of ten, but about one magnetic run in fifty ended in another state."}, "notes": ["The hull is built from a list of measured and predicted phases of these elements, in the same method. Most of those were relaxed by a learned potential and then loosely by DFT, which in a few left the potential's cell as it was.", "The formation energy leaves out zero-point energy, which matters with so much hydrogen.", "The cohesive energy is relative to free atoms, and not to free molecules.", "An organic compound can lie far above the hull and still keep, since its bonds change only over high barriers.", "The groups are judged by their atoms' distances, and leave out bonds to metals.", "A label such as C1 counts that element's sites, in the structure's order.", "The formation energy is relative to graphite, H₂ molecules, O₂ molecules, N₂ molecules and Cl₂ molecules.", "Our list of phases has no other structure of this formula, so none was compared.", "In a crystal of molecules, the gap in r²SCAN+rVV10 was typically 35 to 45% narrower than by G₀W₀ in our tests."], "values": {"formation_energy_eV_per_atom": -0.092, "energy_above_hull_meV_per_atom": 403, "cohesive_energy_eV_per_atom": 4.68, "band_gap_eV": 3.49, "gap_is_direct": true, "least_direct_gap_eV": 3.49, "density_g_per_cm3": 1.49, "volume_Å3_per_atom": 9.66, "magnetic_order": "none", "covalent_groups_of_non_metals_per_formula_unit": {"C12H13ClN2O3": 1}, "dimensions_of_bonding": 0, "is_polar": true, "nearest_neighbours_Å": {"C–H": 1.08, "O–N": 1.22, "C–N": 1.31, "C–O": 1.31, "C–C": 1.39, "C–Cl": 1.68}, "neighbours": {"C1, C2, C3, C4 and C7": "1 H at 1.08 to 1.09 Å and 2 C at 1.39 to 1.40 Å (C–C–C 120 to 121°)", "C5": "2 H at 1.09 Å (109° apart), 1 O at 1.46 Å and 1 C at 1.51 Å (O–C–C 108°)", "C6": "1 N at 1.31 Å, 1 O at 1.31 Å and 1 C at 1.42 Å", "C8": "3 C (2 at 1.40 and 1 at 1.51 Å)", "C9, C11 and C12": "2 H at 1.09 to 1.10 Å (105 to 107° apart) and 2 C at 1.51 to 1.53 Å (C–C–C 110 to 116°)", "C10": "1 N at 1.32 Å, 1 C at 1.42 Å (N–C–C 107°) and 1 Cl at 1.68 Å", "H1, H2, H3, H4, H5, H6, H7, H8, H9, H10, H11, H12 and H13": "1 C at 1.08 to 1.10 Å", "O1": "2 C at 1.31 and 1.46 Å (115° apart)", "O2": "2 N at 1.38 and 1.44 Å (108° apart)", "O3": "1 N at 1.22 Å", "N1": "1 C at 1.31 Å and 1 O at 1.38 Å (C–N–O 106°)", "N2": "2 O at 1.22 and 1.44 Å and 1 C at 1.32 Å", "Cl": "1 C at 1.68 Å"}, "lowest_mixture_of_other_formulas": [{"formula": "C", "share_of_atoms": 0.387}, {"formula": "NH3·H2O", "space_group": "Pbca", "share_of_atoms": 0.226, "formation_energy_eV_per_atom": -0.675}, {"formula": "H2O", "space_group": "R-3", "share_of_atoms": 0.194, "formation_energy_eV_per_atom": -1.067, "structure_is_from": "the Materials Project"}, {"formula": "NH4Cl", "space_group": "P-43m", "share_of_atoms": 0.194, "formation_energy_eV_per_atom": -0.706, "structure_is_from": "the Materials Project"}], "energy_above_that_mixture_meV_per_atom": 403}, "structure": {"cell": {"a": 7.399, "b": 10.75, "c": 7.53, "beta": 90.91}, "sites": [["C", "2a", 0.0273, 0, 0.3324], ["C", "2a", 0.0316, 0.8734, 0.3715], ["C", "2a", 0.1099, 0.2975, 0.6848], ["C", "2a", 0.1195, 0.5498, 0.76], ["C", "2a", 0.123, 0.9259, 0.885], ["C", "2a", 0.16, 0.4305, 0.2568], ["C", "2a", 0.2574, 0.3482, 0.7763], ["C", "2a", 0.2656, 0.4752, 0.8132], ["C", "2a", 0.2708, 0.0154, 0.938], ["C", "2a", 0.3123, 0.483, 0.3462], ["C", "2a", 0.4223, 0.9473, 0.0375], ["C", "2a", 0.4264, 0.535, 0.9043], ["H", "2a", 0.0673, 0.8773, 0.9994], ["H", "2a", 0.1055, 0.1986, 0.657], ["H", "2a", 0.1386, 0.0597, 0.3736], ["H", "2a", 0.1211, 0.6485, 0.7905], ["H", "2a", 0.1445, 0.8346, 0.4455], ["H", "2a", 0.1703, 0.8577, 0.7882], ["H", "2a", 0.2148, 0.0889, 0.0215], ["H", "2a", 0.3233, 0.06, 0.8187], ["H", "2a", 0.3674, 0.2877, 0.8178], ["H", "2a", 0.3668, 0.9013, 0.1546], ["H", "2a", 0.3793, 0.5886, 1.0187], ["H", "2a", 0.4759, 0.8729, 0.9535], ["H", "2a", 0.4825, 0.6045, 0.8139], ["O", "2a", 0.0223, 0.497, 0.1994], ["O", "2a", 0.3388, 0.2784, 0.3211], ["O", "2a", 0.4296, 0.8829, 0.5388], ["N", "2a", 0.1758, 0.3097, 0.2407], ["N", "2a", 0.423, 0.3903, 0.3866], ["Cl", "2a", 0.3624, 0.6308, 0.3976]], "relaxed_in": "r²SCAN+rVV10", "before_relaxation": {"source": "a measured one from the Crystallography Open Database", "space_group": "P2_1", "cell": {"a": 7.517, "b": 10.872, "c": 7.623, "beta": 92.35}, "sites": [["C", "2a", 0.0253, 0, 0.338], ["C", "2a", 0.0333, 0.8741, 0.3733], ["C", "2a", 0.1064, 0.2993, 0.6835], ["C", "2a", 0.1222, 0.5492, 0.7516], ["C", "2a", 0.1244, 0.9263, 0.8895], ["C", "2a", 0.1575, 0.4289, 0.2538], ["C", "2a", 0.2557, 0.3491, 0.7722], ["C", "2a", 0.2665, 0.4756, 0.8064], ["C", "2a", 0.2697, 0.0152, 0.9445], ["C", "2a", 0.3104, 0.4803, 0.3424], ["C", "2a", 0.4217, 0.9478, 0.0431], ["C", "2a", 0.4284, 0.5346, 0.8976], ["H", "2a", 0.0817, 0.8838, 0.9914], ["H", "2a", 0.1008, 0.2151, 0.6624], ["H", "2a", 0.1191, 0.0509, 0.3746], ["H", "2a", 0.1253, 0.633, 0.7758], ["H", "2a", 0.1316, 0.8407, 0.4344], ["H", "2a", 0.1695, 0.8656, 0.8093], ["H", "2a", 0.222, 0.0781, 0.0196], ["H", "2a", 0.3146, 0.0552, 0.8415], ["H", "2a", 0.3489, 0.2978, 0.809], ["H", "2a", 0.3757, 0.9072, 0.1451], ["H", "2a", 0.3894, 0.5787, 0.9998], ["H", "2a", 0.4689, 0.885, 0.9674], ["H", "2a", 0.4765, 0.5948, 0.8185], ["O", "2a", 0.0203, 0.4963, 0.1967], ["O", "2a", 0.3353, 0.2777, 0.3177], ["O", "2a", 0.4318, 0.8802, 0.5446], ["N", "2a", 0.1699, 0.3094, 0.2374], ["N", "2a", 0.4188, 0.3885, 0.3817], ["Cl", "2a", 0.3635, 0.627, 0.3929]]}}, "measured": ["Measured at 90 K: a = 7.517 Å, b = 10.872 Å, c = 7.623 Å and β = 92.35° (Matsubara et al., The Journal of organic chemistry, 2020; COD 4038246). The relaxed volume is 3.8% smaller. In the measured cell, the relaxed fractional coordinates put every atom but H within 0.07 Å of its measured place, and every H within 0.20 Å. A measured place of H is often rough, above all where it was found with X-rays, which hardly see H and put it too near the atom that it is bonded to."], "notes_on_the_results": {"notes": ["DFT reaches this structure both by itself and after a learned potential has taken the relaxation's first steps. No distortion of lower symmetry was looked for, except any that an order of spins or orbitals brings, so the crystal may be unstable against one.", "The strongest bonds, judged by their lengths, form separate C₁₂H₁₃O₃N₂Cl groups, and the shortest contact between those is H–O at 2.27 Å. Between atoms other than H it is O–Cl at 2.95 Å.", "No moments survive from a start with parallel spins.", "The band gap is direct, at the zone-boundary point k = (0.5, 0, −0.5). Here k is in the reciprocal axes of the conventional cell."]}, "run_times": {"relaxation_and_ground_state": ["The learned potential PET-MAD, first guess at the structure, which DFT may not use (62 atoms): 56 s on 4 vCPUs (AMD EPYC).", "r²SCAN+rVV10 single point, 2 runs (62 atoms, spin-polarised): 28 s (16 k-points) and 37 s (3×3×3 k-mesh) on 16 vCPUs.", "r²SCAN+rVV10 relaxation, 5 runs (62 atoms): from 26 s (72 k-points, 2 steps) to 71 s (16 k-points, 16 steps) on 16 vCPUs, summing to 3.5 min.", "r²SCAN+rVV10 single point with band energies, 2 runs (62 atoms, 3×3×3 k-mesh): 19 s (bands at 6 k-points) and 36 s (bands at 58 k-points) on 16 vCPUs (Intel Xeon).", "Together these used 92 vCPU-minutes."]}}